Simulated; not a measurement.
{"material": "amorphous La₇₁Ti₁₅Y₁₄ oxide", "family": "amorphous high-κ oxides", "design": {"base": "La", "second": "Ti", "second_percent": 15, "third": "Y", "third_percent": 14, "fourth": null, "fourth_percent": 0, "nitrogen": 0}, "nominal_atomic_percent": {"La": 27.57, "O": 61.17, "Ti": 5.83, "Y": 5.44}, "method": "One cell of this glass, which learned potentials quenched from the melt and DFT then relaxed. One cell's values scatter about the glass's. Springs kept the hot anions from pairing. So fast a quench leaves more disorder than a real glass has, and the composition may really crystallise or unmix. VASP then calculated the cells in r²SCAN+rVV10 at one k-point, without spin. A cell counts as relaxed if no force is over 0.15 eV/Å. A learned potential proposes how the ions follow a strain or a field, and directions in which it slides are pinned. That can leave one cell's modulus a fifth too high. The moduli are Voigt's averages, an upper bound. Neighbours are counted within 1.32 times the cation's usual distance to its three nearest anions, and their means are over the cations. The mean bond length averages each kind of bond's median. The formation energy is from the elements' crystals and molecules, whose runs had their own cutoff and k-meshes, with no correction. The electrons' responses are plain r²SCAN's. The spectrum is of independent electrons on a finer mesh, with the empty bands raised by HSE06's shift. Tauc's line is fitted where α is 30,000 to 200,000 per cm, and no gap is given where it ends well below the cells' lowest transitions. The index is at 633 nm, from ε∞ in a finite field, with that spectrum's dispersion.", "check_against_measurements": {"summary": "Against measurements on dense films and bulk glasses of oxides and oxynitrides, this method's mean error, and its root-mean-square error in a change, were: density 1% low and 5% (45 cases); Young's modulus 18% low and 21% (29 cases); index 1% high and 3% (34 cases); dielectric constant κ 3% low and 37% (76 cases); Tauc gap 13% low and 23% (31 cases, and 1 with no value). Over amorphous materials of all sorts, they were 1% high and 2% for 50 bond lengths, and 1% high and 13% for 53 coordination numbers. No formation energy or thermal conductivity was compared.", "properties": {"density": {"bar": "met", "least_change_taken_as_resolved": "12%"}, "Young's modulus": {"bar": "missed, with an error in a change of 21% (23% among films), against a bar of 11% and 64% for predicting no change", "least_change_taken_as_resolved": "26%"}, "refractive index": {"bar": "missed, with an error in a change of 4.1% among films, against a bar of 3.5% and 19% for predicting no change", "least_change_taken_as_resolved": "7%"}, "dielectric constant κ": {"bar": "missed, with an error in a change of 37% (45% among films), against a bar of 15% and 90% for predicting no change", "least_change_taken_as_resolved": "57%"}, "Tauc gap": {"bar": "missed, with an error in a change of 23%, against a bar of 9% and 39% for predicting no change", "least_change_taken_as_resolved": "26%"}, "mean bond length": {"bar": "missed, with an error in a change of 2.7% among films, against a bar of 2% and 22% for predicting no change", "least_change_taken_as_resolved": "4%"}, "mean coordination number": {"bar": "missed, with an error in a change of 13% (15% among films), against a bar of 10% and 69% for predicting no change", "least_change_taken_as_resolved": "17%"}}}, "known_limit": "In the comparison with measurements, five of nine films with much La or Zr had a calculated κ of 1.6 to 1.8 times the measured one, though two of LaLuO₃ had a third too little. So a rise in κ that comes from adding either may not be real.", "atoms_in_the_cell": {"La": 28, "O": 63, "Ti": 6, "Y": 6}, "density_g_per_cm3": 5.571, "youngs_modulus_gpa": 71.676, "mean_coordination": 6.05, "mean_bond_length_angstrom": 2.356, "formation_energy_ev_per_atom": -3.649, "static_dielectric_constant": 20.786, "refractive_index": 2.042, "tauc_gap_ev": 4.895, "bulk_modulus_gpa": 71.094, "shear_modulus_gpa": 26.906, "electronic_dielectric_constant": 4.035, "hse06_gap_between_levels_at_gamma_ev": 4.607, "failures": [], "structure_from_the_learned_potential": {"cubic_cell_side_angstrom": 11.928, "positions_angstrom": {"La": [[11.713, 2.217, 11.503], [0.577, 4.998, 2.137], [4.452, 4.812, 2.875], [8.716, 4.221, 9.042], [0.75, 7.398, 7.408], [6.431, 1.538, 2.634], [3.516, 1.849, 5.149], [2.167, 4.547, 9.918], [3.118, 10.53, 6.802], [1.278, 10.031, 9.88], [6.301, 7.479, 3.769], [10.155, 8.428, 2.062], [8.836, 4.35, 1.656], [4.152, 4.978, 6.772], [5.394, 10.363, 10.061], [11.796, 6.97, 11.441], [5.597, 3.999, 11.028], [7.011, 7.112, 0.127], [9.646, 0.628, 2.22], [11.382, 10.449, 5.018], [0.411, 2.235, 3.727], [3.972, 7.286, 9.438], [3.231, 8.076, 0.705], [5.853, 1.383, 7.979], [9.202, 8.56, 9.517], [8.334, 0.988, 10.936], [2.43, 7.72, 4.113], [3.12, 1.798, 1.049]], "O": [[3.362, 9.418, 10.753], [4.07, 11.724, 8.679], [0.476, 9.148, 0.054], [5.067, 7.154, 7.277], [10.228, 3.176, 6.637], [1.04, 1.141, 1.807], [1.409, 7.103, 2.017], [10.268, 8.507, 4.356], [10.786, 2.921, 1.802], [2.412, 8.825, 8.252], [1.317, 2.268, 5.841], [9.749, 9.532, 7.041], [2.592, 10.066, 2.247], [8.188, 3.018, 3.814], [7.889, 5.093, 11.129], [10.627, 0.239, 0.19], [5.709, 10.408, 3.176], [7.595, 11.541, 1.142], [1.725, 0.22, 11.172], [9.357, 7.972, 11.635], [5.105, 3.107, 1.324], [2.472, 3.459, 2.656], [7.075, 2.917, 9.443], [5.726, 9.302, 0.421], [11.109, 10.556, 2.652], [3.017, 5.644, 4.776], [5.499, 3.103, 4.28], [11.466, 4.484, 4.251], [6.471, 8.224, 9.569], [2.058, 6.824, 10.772], [10.4, 0.312, 6.968], [1.118, 8.989, 5.692], [4.006, 9.498, 4.795], [4.496, 4.979, 9.232], [4.853, 6.352, 11.69], [7.196, 8.544, 5.706], [5.848, 9.88, 7.553], [6.933, 5.785, 2.185], [11.498, 8.104, 9.329], [7.783, 8.665, 2.176], [4.308, 7.269, 2.716], [9.021, 10.953, 9.44], [8.033, 2.259, 0.99], [2.347, 11.654, 4.642], [1.287, 11.872, 8.062], [5.945, 5.524, 4.997], [2.288, 5.85, 7.916], [7.302, 3.146, 6.482], [8.704, 5.425, 5.062], [7.73, 0.051, 6.918], [10.51, 6.14, 1.596], [0.558, 4.539, 11.728], [8.172, 7.166, 7.886], [6.29, 0.465, 10.192], [0.909, 2.657, 9.249], [3.462, 2.743, 10.816], [4.173, 0.647, 2.86], [7.813, 0.172, 4.147], [9.882, 2.612, 10.067], [10.783, 6.088, 6.679], [10.631, 0.87, 4.362], [4.927, 0.214, 5.882], [3.938, 2.578, 7.397]], "Ti": [[9.184, 11.144, 7.665], [10.337, 4.696, 5.607], [6.493, 8.149, 7.587], [3.603, 10.87, 3.516], [6.711, 10.085, 1.698], [7.089, 4.054, 4.955]], "Y": [[8.867, 1.532, 5.552], [9.17, 7.549, 5.953], [0.69, 11.044, 1.13], [2.638, 1.216, 9.383], [6.47, 10.734, 5.388], [0.055, 1.787, 7.456]]}}, "structure_relaxed_by_dft": {"cubic_cell_side_angstrom": 11.945, "positions_angstrom": {"La": [[11.717, 2.233, 11.519], [0.558, 5.029, 2.14], [4.459, 4.824, 2.852], [8.688, 4.258, 9.064], [0.771, 7.404, 7.415], [6.431, 1.536, 2.653], [3.525, 1.844, 5.146], [2.161, 4.543, 9.927], [3.114, 10.539, 6.799], [1.328, 10.014, 9.903], [6.308, 7.473, 3.806], [10.153, 8.437, 2.086], [8.846, 4.341, 1.664], [4.163, 4.986, 6.775], [5.431, 10.382, 10.054], [11.812, 6.992, 11.458], [5.597, 3.986, 11.048], [7.012, 7.119, 0.152], [9.679, 0.621, 2.222], [11.404, 10.464, 5.026], [0.406, 2.257, 3.737], [4.003, 7.275, 9.458], [3.235, 8.096, 0.712], [5.849, 1.384, 7.979], [9.208, 8.591, 9.544], [8.318, 1.015, 10.947], [2.464, 7.747, 4.117], [3.102, 1.813, 1.064]], "O": [[3.407, 9.445, 10.768], [4.067, 11.731, 8.67], [0.521, 9.157, 0.056], [5.093, 7.157, 7.299], [10.247, 3.185, 6.638], [1.026, 1.128, 1.835], [1.438, 7.11, 2.045], [10.287, 8.52, 4.368], [10.799, 2.924, 1.791], [2.447, 8.819, 8.255], [1.324, 2.25, 5.841], [9.74, 9.564, 7.038], [2.615, 10.074, 2.254], [8.201, 3.028, 3.829], [7.877, 5.115, 11.135], [10.658, 0.247, 0.188], [5.721, 10.497, 3.162], [7.657, 11.526, 1.124], [1.725, 0.203, 11.19], [9.361, 7.997, 11.657], [5.098, 3.1, 1.315], [2.449, 3.48, 2.636], [7.067, 2.908, 9.451], [5.762, 9.329, 0.411], [11.136, 10.558, 2.656], [3.031, 5.66, 4.775], [5.497, 3.117, 4.265], [11.452, 4.497, 4.241], [6.474, 8.214, 9.589], [2.061, 6.841, 10.788], [10.402, 0.323, 6.993], [1.128, 9.013, 5.702], [4.064, 9.516, 4.794], [4.496, 4.978, 9.248], [4.857, 6.333, 11.746], [7.213, 8.545, 5.715], [5.906, 9.896, 7.572], [6.955, 5.768, 2.212], [11.5, 8.086, 9.336], [7.776, 8.671, 2.204], [4.33, 7.281, 2.711], [8.967, 10.984, 9.443], [8.031, 2.258, 0.995], [2.354, 11.646, 4.647], [1.292, 11.876, 8.066], [5.945, 5.528, 5.024], [2.275, 5.827, 7.916], [7.292, 3.138, 6.483], [8.701, 5.425, 5.118], [7.731, 0.069, 6.907], [10.511, 6.159, 1.591], [0.547, 4.552, 11.732], [8.209, 7.185, 7.912], [6.246, 0.493, 10.25], [0.925, 2.645, 9.248], [3.434, 2.745, 10.834], [4.162, 0.669, 2.862], [7.836, 0.183, 4.15], [9.893, 2.653, 10.103], [10.817, 6.108, 6.672], [10.651, 0.876, 4.376], [4.943, 0.211, 5.871], [3.969, 2.592, 7.37]], "Ti": [[9.174, 11.171, 7.668], [10.347, 4.709, 5.623], [6.522, 8.157, 7.608], [3.622, 10.89, 3.518], [6.732, 10.105, 1.706], [7.091, 4.061, 4.963]], "Y": [[8.878, 1.542, 5.559], [9.195, 7.566, 5.975], [0.694, 11.061, 1.133], [2.631, 1.192, 9.41], [6.484, 10.746, 5.388], [0.064, 1.781, 7.458]]}}, "run_times": ["melt and quench on the learned potential PET-MAD-S 1.6 (with VASP's single points, to correct its pressure), 6 runs (98 to 103 atoms): 5,038 to 8,353 s each on 4 vCPUs (AMD EPYC, Intel Xeon).", "r²SCAN+rVV10 relaxation in VASP, 6 runs (98 to 103 atoms): 620 to 3,393 s each on 16 vCPUs (AMD EPYC, Intel Xeon).", "r²SCAN response to a field in VASP, 4 runs (98 to 103 atoms): 2,394 to 4,743 s each on 16 vCPUs (AMD EPYC, Intel Xeon).", "r²SCAN+rVV10 force constants in VASP, 4 runs (98 to 103 atoms): 1,787 to 4,507 s each on 16 vCPUs (AMD EPYC, Intel Xeon).", "r²SCAN+rVV10 elastic constants in VASP, 6 runs (98 to 103 atoms): 1,808 to 3,738 s each on 16 vCPUs (AMD EPYC, Intel Xeon).", "HSE06 levels in VASP, 4 runs (98 to 103 atoms): 411 to 1,087 s each on 16 vCPUs (AMD EPYC, Intel Xeon).", "r²SCAN optical spectrum in VASP, 4 runs (98 to 103 atoms): 1,030 to 2,416 s each on 16 vCPUs (AMD EPYC, Intel Xeon)."]}